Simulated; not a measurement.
{"material": "amorphous SiO₂/largely crystalline HfO₂ with an oxide layer of 75% Dy and 25% La", "family": "dipole layers between amorphous silica and largely crystalline hafnia", "design": {"dopant": "La", "codopant": "Dy", "share": 75}, "added_cations_1e14_per_cm2": {"Dy": 5.44, "La": 1.81}, "method": "Learned potentials made this structure. NEP89 quenched the two films, and PET-MAD relaxed them, and then, with every mass set to 25 u, melted the middle of the stack at 5000 K, held it at 3200 K for 4.5 ps, cooled it to 1400 K in 9 ps and then to 100 K, and relaxed it. r²SCAN in our DFT code at 500 eV (PAW, Γ point, dipole correction) then relaxed it for up to 12 steps, towards 0.12 eV/Å. Atoms tagged 0 stayed where the potentials put them, and those tagged 2 moved as one body. The undoped stacks' and crystalline oxides' values were calculated beforehand in our DFT code, with the same PAW files. A threshold shift is the vacuum step of a blank, which is the same stack with a layer of HfO₂, less this stack's. The learned potential is poor for open 4f shells, so it melted Y in place of Dy, and only the DFT relaxation tells the two apart. There Dy is trivalent, with its 4f electrons held in the core, so their levels are left out of the gap.", "check_against_measurements": "This method missed its check: for six elements, differences between mean shifts were 0.32 V off, where 0.25 was allowed and predicting no change gives 0.44. That supports a large change's direction, and not its size. The other quantities are unchecked. Measured with Dy alone, in other stacks: about −0.25 V from a 1 nm cap, of which an unknown share reached the interface (Van Elshocht et al., Journal of Vacuum Science and Technology B 27, 209, 2009).", "limits": "There is no silicon channel, gate metal or fixed charge, and the layer was put at the interface by hand. The potentials have no explicit long-range electrostatics. PET-MAD's energies favour large dipoles more than r²SCAN's do, so it probably exaggerates differences between layers. The slab's free faces can set its gap. The melt's height is fixed by an assumed volume for each oxide, which the added thickness mostly repeats.", "note": "This is one small glass. Its step scatters from glass to glass by 0.6 to 1.2 V, depending on the layer, so only the mean of many is a prediction. A state's shares are as our DFT code divides it among the atoms, and another division would give other shares.", "caution": "Some of these results are doubtful; see the notes after them.", "zero_of_the_shifts": "The blank only adds HfO₂ to HfO₂, which should shift nothing, yet its vacuum step lies 0.26 ± 0.05 V from that of the stack with no layer, for an unknown cause. So the zero of these shifts is unsure by about that much, and those from the blank were mostly more negative than the measured ones.", "threshold_shift_of_all_cells_V": {"mean": -0.403, "standard_error": 0.076, "cells": 128, "mean_from_the_stack_with_no_layer": -0.138}, "r2SCAN": {"vacuum_step_hafnia_less_silica_eV": -1.414, "slab_gap_eV": 3.64, "highest_filled_state_shares": {"O": 0.92, "Si": 0.0, "Hf": 0.03, "Dy": 0.02, "La": 0.04}, "lowest_empty_state_shares": {"O": 0.39, "Si": 0.0, "Hf": 0.61, "Dy": 0.0, "La": 0.0}, "threshold_shift_V": 0.323, "largest_force_left_eV_per_angstrom": 0.131, "dopants": {"Dy": {"effective_coordination_number": 4.97, "oxygen_bond_angstrom": 2.241, "share_of_its_oxygens_on_Si": 0.44, "share_of_its_oxygens_on_Hf": 0.56}, "La": {"effective_coordination_number": 5.13, "oxygen_bond_angstrom": 2.404, "share_of_its_oxygens_on_Si": 0.18, "share_of_its_oxygens_on_Hf": 0.82}}, "Si_O_Si_bridges": 44, "oxygens_on_one_Si": 8, "O_O_bonds": 0}, "structure_from_the_learned_potentials": {"cell_angstrom": [10.5, 10.5, 30.0], "elements": "O O O Si O O Si Si O O O O O O Si O O Si Si O O O Si O O Si Si Si Si O O O Si Si O O O O O O O O O Si O Si O O O O O O Si Si Si O Si O Si O Si O O Si O Si Si O O O O O O O Hf Hf O O O Hf O O O Hf O Hf Hf O O O O Hf O Hf O O Hf O Hf O Hf O O Hf O Hf O O O O O O Hf O O O O Hf Hf Hf O O O O O Hf O Hf O O O Hf Hf Hf O O Hf O Hf O O O O O Dy O Dy Dy Dy O O O Dy O O La O O O O O Dy La O", "tags": "01010100010011000111100111110000001010000111001100110011100000001111001121211112211112222111111121111222212212222111221122211112121121122122112111111111111111111111", "positions_angstrom": [[1.491, 1.993, 9.116], [2.282, 3.979, 10.65], [9.067, 2.102, 5.61], [4.772, 9.32, 12.072], [9.126, 8.83, 7.768], [0.478, 4.197, 12.52], [10.117, 4.784, 8.492], [3.852, 3.66, 6.779], [1.049, 8.034, 7.835], [4.411, 8.183, 13.135], [8.272, 7.332, 5.768], [5.706, 0.946, 8.337], [7.204, 2.153, 10.084], [0.282, 10.179, 9.161], [5.2, 6.271, 7.394], [8.322, 10.027, 5.573], [3.523, 3.583, 8.34], [0.548, 1.002, 10.022], [2.034, 3.829, 12.228], [2.551, 2.369, 12.794], [8.411, 8.688, 12.101], [2.605, 4.09, 5.867], [10.39, 8.672, 8.771], [1.002, 0.583, 11.481], [9.294, 6.24, 12.11], [8.443, 2.196, 11.121], [7.61, 10.042, 11.688], [9.701, 4.73, 11.649], [1.323, 4.971, 6.242], [8.034, 4.657, 5.964], [4.728, 7.453, 6.388], [4.507, 6.543, 8.841], [7.152, 0.854, 9.088], [3.943, 8.838, 6.684], [2.703, 7.503, 10.637], [4.949, 4.838, 6.69], [10.056, 4.783, 10.087], [9.481, 3.463, 7.788], [6.614, 1.457, 5.892], [8.233, 0.871, 7.87], [0.058, 4.29, 5.502], [7.453, 10.095, 10.073], [2.911, 4.954, 12.991], [3.841, 7.895, 9.57], [1.112, 4.947, 7.87], [1.286, 8.006, 6.222], [9.739, 1.95, 10.23], [3.83, 1.968, 10.477], [4.82, 10.1, 6.257], [6.773, 6.34, 7.655], [8.509, 3.629, 11.909], [10.011, 7.832, 10.103], [9.26, 3.594, 6.171], [5.319, 1.043, 6.747], [2.798, 2.86, 9.571], [3.202, 6.442, 14.864], [3.96, 1.705, 12.078], [9.29, 6.03, 7.853], [9.034, 8.709, 6.144], [0.013, 8.662, 5.494], [8.076, 6.075, 6.771], [2.578, 8.879, 5.834], [1.52, 6.485, 5.745], [8.101, 0.973, 6.247], [4.872, 8.803, 10.534], [3.965, 5.169, 14.297], [9.727, 7.796, 11.686], [0.41, 8.308, 12.624], [3.565, 8.89, 8.263], [4.25, 2.17, 6.351], [5.242, 2.301, 12.78], [8.299, 0.948, 12.185], [6.937, 5.421, 23.8], [7.753, 7.523, 19.51], [4.225, 5.658, 23.899], [4.751, 8.926, 20.232], [10.364, 7.262, 19.76], [5.792, 9.066, 18.427], [0.134, 2.094, 18.455], [4.341, 1.756, 23.939], [8.249, 0.307, 23.941], [0.396, 4.872, 16.842], [5.062, 6.97, 19.859], [9.136, 2.436, 20.006], [7.886, 5.474, 18.074], [7.006, 7.349, 23.113], [1.443, 3.614, 22.33], [5.303, 7.371, 24.332], [0.023, 3.539, 23.919], [8.257, 1.075, 18.821], [0.579, 10.207, 20.478], [1.203, 3.986, 18.384], [5.808, 0.206, 20.598], [9.214, 1.057, 16.875], [8.302, 1.338, 21.557], [2.482, 5.659, 18.563], [9.599, 9.129, 23.734], [2.542, 6.756, 20.915], [3.887, 5.253, 20.133], [1.747, 8.037, 17.165], [4.514, 3.334, 17.239], [8.065, 8.107, 24.506], [8.352, 6.232, 21.968], [9.215, 5.158, 23.493], [5.732, 2.005, 22.506], [4.605, 1.774, 20.433], [2.755, 2.165, 22.857], [4.935, 5.446, 22.084], [5.931, 2.282, 16.288], [2.371, 5.071, 23.336], [3.02, 0.048, 24.098], [8.524, 9.062, 22.024], [6.427, 3.927, 22.351], [5.448, 5.332, 13.703], [3.407, 9.46, 21.813], [2.296, 3.941, 20.485], [10.298, 6.818, 23.979], [4.214, 8.985, 23.569], [6.295, 6.858, 18.214], [5.925, 0.29, 17.224], [4.672, 3.706, 24.414], [5.533, 0.066, 24.059], [8.06, 3.346, 23.398], [9.996, 4.285, 19.46], [7.804, 3.953, 20.742], [8.842, 5.848, 20.046], [5.109, 3.649, 20.589], [9.426, 1.85, 23.276], [5.041, 4.99, 18.244], [0.247, 0.401, 23.886], [4.396, 10.264, 16.205], [8.962, 4.948, 16.447], [6.869, 0.166, 22.433], [1.741, 7.422, 19.096], [4.131, 3.918, 15.308], [2.918, 7.399, 23.795], [1.728, 0.269, 22.366], [4.879, 1.644, 18.498], [1.335, 6.876, 22.587], [5.84, 8.82, 22.166], [0.167, 2.131, 21.624], [0.103, 5.223, 21.933], [0.877, 8.845, 22.702], [2.801, 1.112, 20.561], [6.345, 3.28, 14.384], [5.764, 7.252, 16.315], [2.417, 7.334, 12.828], [9.187, 9.36, 19.789], [1.275, 0.141, 13.516], [9.032, 7.022, 15.733], [10.134, 9.79, 17.79], [7.643, 10.492, 16.281], [3.611, 8.294, 15.962], [7.739, 4.904, 14.834], [8.813, 2.921, 16.336], [1.788, 0.425, 18.599], [3.073, 8.954, 19.184], [2.664, 2.795, 17.681], [1.995, 8.899, 14.534], [10.445, 0.316, 15.271], [3.718, 0.089, 12.341], [0.057, 8.61, 15.957], [7.058, 7.026, 14.413], [6.23, 9.911, 12.484]]}, "structure_after_r2SCAN": {"cell_angstrom": [10.5, 10.5, 30.0], "elements": "O O O Si O O Si Si O O O O O O Si O O Si Si O O O Si O O Si Si Si Si O O O Si Si O O O O O O O O O Si O Si O O O O O O Si Si Si O Si O Si O Si O O Si O Si Si O O O O O O O Hf Hf O O O Hf O O O Hf O Hf Hf O O O O Hf O Hf O O Hf O Hf O Hf O O Hf O Hf O O O O O O Hf O O O O Hf Hf Hf O O O O O Hf O Hf O O O Hf Hf Hf O O Hf O Hf O O O O O Dy O Dy Dy Dy O O O Dy O O La O O O O O Dy La O", "tags": "01010100010011000111100111110000001010000111001100110011100000001111001121211112211112222111111121111222212212222111221122211112121121122122112111111111111111111111", "positions_angstrom": [[1.491, 1.993, 9.116], [2.245, 4.022, 10.545], [9.067, 2.102, 5.61], [4.813, 9.386, 12.034], [9.126, 8.83, 7.768], [0.508, 4.244, 12.478], [10.117, 4.784, 8.492], [3.852, 3.66, 6.779], [1.049, 8.034, 7.835], [4.431, 8.273, 13.1], [8.272, 7.332, 5.768], [5.706, 0.946, 8.337], [7.246, 2.144, 10.074], [0.289, 10.164, 9.205], [5.2, 6.271, 7.394], [8.322, 10.027, 5.573], [3.523, 3.583, 8.34], [0.6, 0.984, 10.056], [2.076, 3.951, 12.124], [2.755, 2.547, 12.688], [8.443, 8.653, 12.041], [2.605, 4.09, 5.867], [10.39, 8.672, 8.771], [1.121, 0.589, 11.507], [9.072, 6.151, 11.937], [8.473, 2.14, 11.123], [7.66, 10.014, 11.653], [9.667, 4.677, 11.633], [1.323, 4.971, 6.242], [8.034, 4.657, 5.964], [4.728, 7.453, 6.388], [4.507, 6.543, 8.841], [7.152, 0.854, 9.088], [3.943, 8.838, 6.684], [2.678, 7.573, 10.577], [4.949, 4.838, 6.69], [10.048, 4.708, 10.076], [9.481, 3.463, 7.788], [6.614, 1.457, 5.892], [8.233, 0.871, 7.87], [0.058, 4.29, 5.502], [7.454, 10.078, 10.047], [2.955, 5.124, 12.766], [3.855, 7.911, 9.556], [1.112, 4.947, 7.87], [1.286, 8.006, 6.222], [9.788, 1.92, 10.267], [3.881, 2.017, 10.37], [4.82, 10.1, 6.257], [6.773, 6.34, 7.655], [8.524, 3.544, 11.947], [10.056, 7.805, 10.098], [9.26, 3.594, 6.171], [5.319, 1.043, 6.747], [2.782, 2.871, 9.537], [3.267, 6.508, 14.709], [4.146, 1.84, 11.947], [9.29, 6.03, 7.853], [9.034, 8.709, 6.144], [0.013, 8.662, 5.494], [8.076, 6.075, 6.771], [2.578, 8.879, 5.834], [1.52, 6.485, 5.745], [8.101, 0.973, 6.247], [4.89, 8.828, 10.507], [4.04, 5.278, 14.054], [9.687, 7.655, 11.656], [0.285, 7.902, 12.764], [3.565, 8.89, 8.263], [4.25, 2.17, 6.351], [5.49, 2.389, 12.524], [8.338, 0.896, 12.171], [6.933, 5.459, 23.199], [7.799, 7.538, 18.957], [4.221, 5.696, 23.299], [4.784, 8.988, 19.624], [10.374, 7.303, 19.252], [5.913, 9.16, 17.905], [0.051, 2.15, 17.837], [4.338, 1.793, 23.339], [8.245, 0.344, 23.341], [0.44, 4.886, 16.227], [5.109, 7.028, 19.321], [9.064, 2.496, 19.384], [7.89, 5.472, 17.539], [7.003, 7.386, 22.513], [1.439, 3.652, 21.73], [5.3, 7.409, 23.732], [0.019, 3.576, 23.318], [8.052, 1.33, 18.133], [0.625, 10.116, 19.828], [1.218, 4.043, 17.794], [5.774, 0.278, 20.042], [9.176, 1.246, 16.289], [8.309, 1.361, 20.935], [2.445, 5.752, 17.994], [9.596, 9.167, 23.134], [2.578, 6.849, 20.346], [3.904, 5.325, 19.558], [1.569, 8.186, 16.684], [4.524, 3.34, 16.797], [8.062, 8.145, 23.906], [8.348, 6.269, 21.368], [9.211, 5.196, 22.893], [5.728, 2.043, 21.906], [4.516, 1.808, 19.913], [2.752, 2.203, 22.257], [4.932, 5.483, 21.484], [6.036, 2.398, 15.937], [2.367, 5.109, 22.736], [3.016, 0.085, 23.498], [8.52, 9.1, 21.424], [6.423, 3.965, 21.751], [5.498, 5.446, 13.42], [3.412, 9.524, 21.197], [2.313, 4.003, 19.895], [10.294, 6.856, 23.379], [4.211, 9.023, 22.968], [6.341, 6.872, 17.696], [6.02, 0.401, 16.719], [4.668, 3.744, 23.814], [5.529, 0.104, 23.459], [8.056, 3.383, 22.797], [10.011, 4.317, 18.86], [7.803, 4.0, 20.16], [8.88, 5.868, 19.486], [5.085, 3.673, 20.002], [9.423, 1.888, 22.676], [5.03, 5.044, 17.726], [0.244, 0.438, 23.286], [4.434, 10.43, 15.711], [9.012, 5.125, 15.893], [6.865, 0.203, 21.833], [1.729, 7.508, 18.558], [4.171, 3.929, 14.916], [2.914, 7.436, 23.194], [1.725, 0.307, 21.765], [4.784, 1.625, 17.996], [1.331, 6.914, 21.987], [5.836, 8.857, 21.566], [0.184, 2.14, 21.04], [0.094, 5.256, 21.321], [0.873, 8.883, 22.102], [2.696, 1.162, 19.952], [6.641, 3.39, 14.089], [5.751, 7.37, 15.88], [2.404, 7.422, 12.733], [9.191, 9.319, 19.202], [1.728, 0.567, 13.522], [8.985, 7.178, 15.398], [9.983, 9.92, 17.229], [7.663, 10.613, 15.632], [3.642, 8.427, 15.734], [7.875, 5.144, 14.268], [8.704, 3.066, 15.563], [1.724, 0.449, 17.956], [3.192, 8.969, 18.426], [2.615, 2.802, 17.092], [2.077, 9.104, 14.226], [10.618, 0.577, 14.934], [3.879, 0.238, 12.272], [-0.003, 8.77, 15.368], [6.999, 7.212, 13.955], [6.304, 9.848, 12.472]]}, "notes_on_the_results": {"known_limit": "Where our DFT code holds a lanthanide's 4f shell in the core, it uses pslibrary's PAW files with an added f projector. That projector was set by agreement with VASP, so a repeat in VASP isn't wholly independent. "}, "run_times": ["melt and quench of 2 cells with the learned potential PET-MAD, 64 runs (164 atoms): 2,496 to 7,906 s each on 4 vCPUs (AMD EPYC, Intel Xeon).", "r²SCAN relaxation in our DFT code, 128 runs (164 atoms): 144 to 1,318 s each on 16 vCPUs (AMD EPYC, Intel Xeon).", "HSE06 single point in our DFT code, 4 runs (164 atoms): 440 to 667 s each on 16 vCPUs (AMD EPYC)."]}